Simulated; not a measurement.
{"formula": "Ba3Au9Sn2", "space_group": "Immm", "property": "Bader charges", "method": {"name": "r²SCAN, with Bader's analysis of the density", "program": "our DFT code", "known_error": "In our tests on over 100 crystals, our DFT code's and VASP's mean charges of an element differed by 0.01 e in the median, and by about 0.3 e at most, in perchlorates, where our DFT code's match a calculation with all the electrons."}, "notes": ["Sites are numbered by element in the order of the structure's list, and are given only where an element's atoms differ by 0.05 e or more.", "A Bader charge is not an oxidation state: in a salt it's usually smaller, and in an alloy it also counts how the atoms share the space.", "Our own script averages the atoms' charges, and gives any maximum of the density on a bond between two like atoms of a non-metal or metalloid to those atoms.", "Electrons between the atoms, as in an electride, count as an atom's unless the density has a maximum there.", "The values leave out spin–orbit coupling."], "values": {"mean_charges_e": {"Ba": 1.37, "Au": -0.57, "Sn": 0.5}, "charges_of_unlike_sites_e": {"Ba1": 1.41, "Ba2": 1.35, "Au1": -0.52, "Au2": -0.54, "Au3": -0.61}, "mean_basin_volumes_Å3": {"Ba": 24.8, "Au": 25.1, "Sn": 22.2}}, "structure": {"cell": {"a": 4.812, "b": 9.873, "c": 14.528}, "sites": [["Ba", "2a", 0, 0, 0], ["Ba", "4i", 0, 0, 0.2858], ["Au", "2d", 0.5, 0, 0.5], ["Au", "8l", 0, 0.2871, 0.1361], ["Au", "8l", 0, 0.3596, 0.3462], ["Sn", "4h", 0, 0.1813, 0.5]], "relaxed_in": "r²SCAN", "starting_structure": "a calculated one from the Alexandria database"}, "ground_state": {"method": "r²SCAN", "program": "our DFT code", "energy_above_hull_meV_per_atom": 57, "magnetic_order": "none"}, "run_times": {"this_property": ["Our DFT code, r²SCAN single point with Bader charges (14 atoms, 288 k-points): 14 s on 16 vCPUs (AMD EPYC)."]}}